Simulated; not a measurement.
{"formula": "Cs3AmF7", "space_group": "Cm", "property": "effective masses", "method": {"name": "r²SCAN without spin–orbit coupling or phonons, as the bare bands' conductivity masses, averaged over each edge's carriers at 300 K", "program": "The DFT code and BoltzTraP2 26.3.1"}, "notes": ["A carrier's mass is the harmonic mean over directions.", "The distance to the next band is the least at one k-point, among the states within 0.1 eV of the edge.", "A density-of-states mass is that of one band with both spins which would hold as many carriers.", "The moments are held in their order, which a real crystal may have lost at 300 K. Another order, even of nearly the same energy, can halve or double a heavy mass.", "Values are capped at 50 mₑ. A heavier mass is only rough, and the interpolation's noise can make it far too light.", "In reality an actinide's 5f bands are much changed by spin–orbit coupling and by correlation, which are left out, so the figures for any edge that is made of them are only a rough guide.", "Coordinates of k are in the reciprocal axes of the conventional cell.", "The remaining notes are on the crystal's structure and ground state.", "Nearly all the compounds of Am from which the hull is built are copies of like elements' compounds, so a missing competing phase is likelier than usual.", "A partly filled 5f shell has several states in r²SCAN, and a calculation can end in one that is up to 0.1 eV per atom above the lowest, with another gap and another ranking of the magnetic orders. In our tests against measurement, r²SCAN bound trivalent americium too weakly, by about 0.8 eV for each Am atom, and tetravalent by 0.4. So it can make americium divalent where it really isn't.", "r²SCAN puts the filled 5f levels of americium too high and the empty ones too low, so the real gap may be much wider than r²SCAN's, as it was by 1.5 to 2 eV in our tests of three dioxides.", "With spin–orbit coupling a gap in r²SCAN is usually too narrow, so it needn't be nearer the real one than the gap without.", "r²SCAN can choose the wrong magnetic order, or give one to a crystal that really has none."], "caution": "Some of these results are doubtful; see the notes after them.", "structure": {"cell": {"a": 9.84, "b": 9.039, "c": 7.503, "beta": 129.45}, "sites": [["Cs", "2a", 0, 0, 0], ["Cs", "4b", 0.0147, 0.2656, 0.5677], ["Am", "2a", 0.5518, 0, 0.1145], ["F", "2a", 0.3779, 0, 0.1974], ["F", "2a", 0.705, 0, 1.0011], ["F", "2a", 0.8232, 0, 0.4801], ["F", "4b", 0.1196, 0.2737, 0.2722], ["F", "4b", 0.3845, 0.1597, 0.831]], "relaxed_in": "r²SCAN", "starting_structure": "a guess, made by putting other elements into another crystal's structure, with its cell estimated from like compounds, by learned potentials and a fit to DFT's volumes"}, "values": {"electron_mass_mₑ": "over 50", "electron_masses_by_direction_mₑ": {"at 2° from the normal to the ab plane": "over 50", "along b": "over 50", "at 2° from a": "over 50"}, "electron_density_of_states_mass_mₑ": 15, "effective_density_of_conduction_states_at_300_K_per_cm3": 1.5e+21, "conduction_bottom_at": "zone-boundary point k = (0, 0, 0.5)", "distance_to_the_next_conduction_band_of_its_spin_eV": 0.24, "distance_to_the_conduction_bottom_of_the_other_spin_eV": 1.96, "hole_mass_mₑ": "over 50", "hole_masses_by_direction_mₑ": {"at 13° from [101]": "over 50", "along b": "over 50", "at 7° from [10−1]": "over 50"}, "hole_density_of_states_mass_mₑ": 18, "effective_density_of_valence_states_at_300_K_per_cm3": 1.9e+21, "valence_top_at": "zone-boundary point k = (1, 0, −0.5)", "distance_to_the_next_valence_band_of_its_spin_eV": 0.1, "distance_to_the_valence_top_of_the_other_spin_eV": 0.99}, "ground_state": {"method": "r²SCAN", "program": "dft", "energy_above_hull_meV_per_atom": 9, "magnetic_order": "ferromagnetic", "kind_of_order_is_decided_in_this_method": false}, "notes_on_the_results": {"notes": ["Electrons, whose edge lies at the zone-boundary point k = (0, 0, 0.5): 97 mₑ at 2° from the normal to the ab plane, 100 along b and 420 at 2° from a, with a harmonic mean of 130. Their density-of-states mass, that of one band with both spins which would hold as many carriers as all their valleys do, is 15.2 mₑ. At the edge's own wavevector, the next band of its spin lies 0.31 eV higher. Among the states within 0.1 eV of the edge, that vertical distance falls to about 0.24 eV. The other spin's edge lies about 1.96 eV higher.", "Holes, whose edge lies at the zone-boundary point k = (1, 0, −0.5): 75 mₑ at 13° from [101], 130 along b and 630 at 7° from [10−1], with a harmonic mean of 130. Their density-of-states mass, that of one band with both spins which would hold as many carriers as all their valleys do, is 17.8 mₑ. At the edge's own wavevector, the next band of its spin lies 0.13 eV lower. Among the states within 0.1 eV of the edge, that vertical distance falls to about 0.10 eV. The other spin's edge lies about 0.99 eV lower.", "The gap of these bands, 1.28 eV, is well under HSE06's, 3.53, so their edges may be other states than the real ones, or have other shapes.", "The remaining notes are on the crystal's structure and ground state.", "The crystal lies 9 meV per atom above another structure of this formula, one built by analogy with a form of Na₃CeF₇, in space group Cm too but with its atoms arranged differently.", "The ground state's moments on americium are the spins alone, without the orbital moments that spin–orbit coupling brings. The real moments on americium, and their order, may be quite different, or they may vanish.", "The magnetic order is undecided, since the lowest states are too close to rank with confidence."], "on_the_method": {"known_error": "We have no test on magnets or on bands as narrow as its electrons' and holes', whose masses depend strongly on the functional, and whose real carriers often hop as small polarons."}}, "run_times": {"this_property": ["r²SCAN single point with band energies, 4 runs (11 atoms, 150 k-points, spin-polarised): from 23 s (bands at 40 k-points) to 2.7 min (bands at 320 k-points) on 16 vCPUs, summing to 6.0 min.", "BoltzTraP2, band interpolation and Boltzmann transport (11 atoms, 6 bands, 63 irreducible k-points): 4 s on 4 vCPUs (Intel Xeon).", "Together these used 96 vCPU-minutes."]}}